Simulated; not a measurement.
{"material": "amorphous Hf₆₇Ta₂₆Y₇ oxide", "family": "amorphous high-κ oxides", "design": {"base": "Hf", "second": "Ta", "second_percent": 26, "third": "Y", "third_percent": 7, "fourth": null, "fourth_percent": 0, "nitrogen": 0}, "nominal_atomic_percent": {"Hf": 21.65, "O": 67.69, "Ta": 8.4, "Y": 2.26}, "method": "One cell of this glass, which learned potentials quenched from the melt and DFT then relaxed. One cell's values scatter about the glass's. Springs kept the hot anions from pairing. So fast a quench leaves more disorder than a real glass has, and the composition may really crystallise or unmix. VASP then calculated the cells in r²SCAN+rVV10 at one k-point, without spin. A cell counts as relaxed if no force is over 0.15 eV/Å. A learned potential proposes how the ions follow a strain or a field, and directions in which it slides are pinned. That can leave one cell's modulus a fifth too high. The moduli are Voigt's averages, an upper bound. Neighbours are counted within 1.32 times the cation's usual distance to its three nearest anions, and their means are over the cations. The mean bond length averages each kind of bond's median. The formation energy is from the elements' crystals and molecules, whose runs had their own cutoff and k-meshes, with no correction. The electrons' responses are plain r²SCAN's. The spectrum is of independent electrons on a finer mesh, with the empty bands raised by HSE06's shift. Tauc's line is fitted where α is 30,000 to 200,000 per cm, and no gap is given where it ends well below the cells' lowest transitions. The index is at 633 nm, from ε∞ in a finite field, with that spectrum's dispersion.", "check_against_measurements": {"summary": "Against measurements on dense films and bulk glasses of oxides and oxynitrides, this method's mean error, and its root-mean-square error in a change, were: density 1% low and 5% (45 cases); Young's modulus 18% low and 21% (29 cases); index 1% high and 3% (34 cases); dielectric constant κ 3% low and 37% (76 cases); Tauc gap 13% low and 23% (31 cases, and 1 with no value). Over amorphous materials of all sorts, they were 1% high and 2% for 50 bond lengths, and 1% high and 13% for 53 coordination numbers. No formation energy or thermal conductivity was compared.", "properties": {"density": {"bar": "met", "least_change_taken_as_resolved": "12%"}, "Young's modulus": {"bar": "missed, with an error in a change of 21% (23% among films), against a bar of 11% and 64% for predicting no change", "least_change_taken_as_resolved": "26%"}, "refractive index": {"bar": "missed, with an error in a change of 4.1% among films, against a bar of 3.5% and 19% for predicting no change", "least_change_taken_as_resolved": "7%"}, "dielectric constant κ": {"bar": "missed, with an error in a change of 37% (45% among films), against a bar of 15% and 90% for predicting no change", "least_change_taken_as_resolved": "57%"}, "Tauc gap": {"bar": "missed, with an error in a change of 23%, against a bar of 9% and 39% for predicting no change", "least_change_taken_as_resolved": "26%"}, "mean bond length": {"bar": "missed, with an error in a change of 2.7% among films, against a bar of 2% and 22% for predicting no change", "least_change_taken_as_resolved": "4%"}, "mean coordination number": {"bar": "missed, with an error in a change of 13% (15% among films), against a bar of 10% and 69% for predicting no change", "least_change_taken_as_resolved": "17%"}}}, "atoms_in_the_cell": {"Hf": 21, "O": 69, "Ta": 9, "Y": 3}, "density_g_per_cm3": 8.641, "youngs_modulus_gpa": 154.381, "mean_coordination": 6.333, "mean_bond_length_angstrom": 2.097, "formation_energy_ev_per_atom": -3.557, "static_dielectric_constant": 19.379, "refractive_index": 2.099, "tauc_gap_ev": 4.965, "bulk_modulus_gpa": 128.623, "shear_modulus_gpa": 59.379, "electronic_dielectric_constant": 4.264, "hse06_gap_between_levels_at_gamma_ev": 5.035, "failures": [], "structure_from_the_learned_potential": {"cubic_cell_side_angstrom": 10.936, "positions_angstrom": {"Hf": [[2.073, 10.69, 3.331], [1.733, 0.761, 8.279], [7.188, 1.775, 4.836], [0.168, 1.123, 5.385], [6.207, 6.418, 10.156], [1.572, 2.365, 0.236], [5.593, 9.422, 3.248], [9.435, 7.392, 6.574], [7.223, 3.38, 9.906], [4.717, 3.88, 1.559], [8.933, 9.902, 3.701], [3.663, 8.603, 9.16], [2.116, 8.623, 6.138], [4.255, 0.485, 0.241], [3.525, 2.367, 5.888], [10.282, 4.456, 1.455], [10.706, 10.172, 1.066], [9.479, 4.735, 4.76], [0.283, 8.605, 9.043], [5.669, 0.587, 8.016], [9.697, 1.238, 9.691]], "O": [[7.499, 6.718, 0.938], [9.645, 5.302, 6.731], [8.988, 4.77, 10.79], [4.956, 6.308, 6.509], [5.856, 10.528, 1.362], [1.83, 4.646, 8.121], [0.764, 3.06, 2.059], [7.44, 7.082, 6.957], [7.245, 1.129, 6.776], [8.852, 9.098, 5.568], [7.686, 5.956, 4.736], [2.85, 1.298, 9.886], [4.429, 3.884, 6.859], [8.702, 4.889, 2.74], [3.971, 8.871, 7.04], [0.561, 2.194, 9.243], [9.067, 0.583, 5.176], [9.407, 8.928, 7.99], [4.133, 6.831, 10.907], [2.332, 4.116, 5.463], [10.416, 0.509, 7.345], [2.662, 0.967, 1.508], [8.093, 1.83, 0.149], [0.341, 5.133, 3.419], [0.498, 7.868, 7.061], [4.454, 8.025, 2.366], [8.903, 2.913, 8.81], [3.186, 3.815, 0.272], [7.063, 10.883, 3.642], [0.199, 10.515, 9.827], [5.904, 2.068, 9.281], [8.272, 0.106, 8.913], [5.448, 2.037, 1.218], [1.862, 7.873, 10.28], [1.57, 9.411, 1.711], [10.203, 6.869, 4.675], [7.417, 8.243, 3.104], [5.713, 5.365, 2.717], [3.279, 3.953, 2.992], [5.668, 8.525, 5.004], [0.604, 4.238, 10.747], [10.584, 6.516, 9.326], [3.94, 10.398, 3.738], [1.971, 9.618, 8.213], [10.854, 0.036, 3.389], [6.704, 9.759, 7.282], [7.916, 7.223, 9.509], [3.118, 6.726, 8.341], [4.864, 10.398, 9.406], [6.694, 4.975, 8.752], [2.048, 1.759, 4.198], [8.733, 10.638, 1.668], [10.707, 1.242, 0.604], [10.002, 8.595, 10.866], [1.939, 6.656, 1.987], [5.239, 2.045, 4.916], [10.696, 3.045, 4.769], [1.57, 8.479, 4.057], [1.559, 10.5, 5.484], [3.82, 0.972, 7.313], [3.558, 9.534, 0.187], [7.956, 3.504, 5.406], [5.476, 7.774, 8.845], [10.427, 6.429, 1.401], [1.546, 1.959, 6.723], [2.48, 6.68, 5.645], [6.013, 4.56, 0.174], [10.141, 8.624, 2.628], [7.623, 2.294, 2.873]], "Ta": [[9.221, 6.822, 10.727], [0.423, 7.263, 3.168], [5.806, 8.087, 6.789], [3.048, 7.974, 1.195], [1.623, 3.636, 3.732], [7.246, 0.973, 1.646], [8.614, 10.543, 7.09], [7.284, 6.291, 2.902], [3.143, 5.451, 6.868]], "Y": [[10.606, 4.317, 8.559], [2.253, 5.616, 10.097], [6.644, 4.95, 6.57]]}}, "structure_relaxed_by_dft": {"cubic_cell_side_angstrom": 10.905, "positions_angstrom": {"Hf": [[2.079, 10.674, 3.312], [1.695, 0.747, 8.24], [7.178, 1.758, 4.853], [0.149, 1.109, 5.36], [6.181, 6.391, 10.12], [1.576, 2.35, 0.228], [5.562, 9.399, 3.23], [9.405, 7.363, 6.557], [7.172, 3.343, 9.891], [4.705, 3.875, 1.569], [8.887, 9.849, 3.683], [3.664, 8.593, 9.128], [2.118, 8.612, 6.12], [4.286, 0.51, 0.186], [3.471, 2.348, 5.884], [10.253, 4.433, 1.442], [10.679, 10.137, 1.062], [9.456, 4.723, 4.741], [0.288, 8.573, 9.011], [5.627, 0.588, 7.946], [9.654, 1.237, 9.677]], "O": [[7.477, 6.712, 0.94], [9.619, 5.28, 6.712], [8.957, 4.754, 10.757], [4.924, 6.284, 6.475], [5.847, 10.504, 1.355], [1.815, 4.634, 8.093], [0.776, 3.057, 2.046], [7.415, 7.04, 6.948], [7.262, 1.179, 6.816], [8.834, 9.065, 5.558], [7.68, 5.964, 4.735], [2.82, 1.265, 9.847], [4.397, 3.863, 6.849], [8.678, 4.9, 2.729], [3.979, 8.88, 7.0], [0.544, 2.193, 9.218], [9.015, 0.57, 5.157], [9.368, 8.891, 7.984], [4.122, 6.809, 10.844], [2.307, 4.118, 5.455], [10.385, 0.492, 7.32], [2.692, 0.968, 1.502], [8.085, 1.841, 0.166], [0.353, 5.125, 3.407], [0.489, 7.859, 7.03], [4.51, 7.985, 2.299], [8.846, 2.901, 8.78], [3.186, 3.806, 0.272], [7.028, 10.865, 3.629], [0.199, 10.491, 9.782], [5.833, 1.994, 9.323], [8.243, 0.08, 8.919], [5.45, 2.044, 1.228], [1.862, 7.868, 10.266], [1.584, 9.392, 1.69], [10.175, 6.846, 4.66], [7.441, 8.261, 3.087], [5.695, 5.349, 2.733], [3.296, 3.904, 3.013], [5.675, 8.44, 4.952], [0.599, 4.225, 10.715], [10.566, 6.5, 9.296], [3.926, 10.343, 3.79], [1.968, 9.577, 8.185], [10.846, 0.035, 3.395], [6.673, 9.754, 7.205], [7.89, 7.182, 9.461], [3.082, 6.735, 8.296], [4.887, 10.353, 9.347], [6.641, 4.932, 8.726], [2.047, 1.743, 4.196], [8.726, 10.626, 1.677], [10.683, 1.239, 0.615], [9.967, 8.576, 10.828], [1.959, 6.644, 1.999], [5.224, 1.975, 4.989], [10.663, 3.03, 4.73], [1.566, 8.492, 4.042], [1.558, 10.489, 5.5], [3.749, 0.962, 7.312], [3.585, 9.529, 0.174], [7.929, 3.505, 5.384], [5.464, 7.747, 8.796], [10.41, 6.411, 1.398], [1.494, 1.984, 6.702], [2.458, 6.675, 5.596], [6.02, 4.549, 0.195], [10.127, 8.609, 2.61], [7.605, 2.312, 2.896]], "Ta": [[9.189, 6.804, 10.695], [0.434, 7.242, 3.155], [5.789, 8.051, 6.757], [3.048, 7.972, 1.175], [1.613, 3.62, 3.721], [7.226, 0.981, 1.668], [8.591, 10.502, 7.086], [7.261, 6.295, 2.905], [3.119, 5.438, 6.828]], "Y": [[10.564, 4.292, 8.524], [2.233, 5.605, 10.06], [6.612, 4.919, 6.551]]}}, "run_times": ["melt and quench on the learned potential PET-MAD-S 1.6 (with VASP's single points, to correct its pressure), 6 runs (96 to 102 atoms): 4,795 to 7,497 s each on 4 vCPUs (AMD EPYC).", "r²SCAN+rVV10 relaxation in VASP, 6 runs (96 to 102 atoms): 425 to 815 s each on 16 vCPUs (AMD EPYC, Intel Xeon).", "r²SCAN response to a field in VASP, 4 runs (96 to 102 atoms): 1,389 to 3,570 s each on 16 vCPUs (AMD EPYC).", "r²SCAN+rVV10 force constants in VASP, 4 runs (96 to 102 atoms): 541 to 1,416 s each on 16 vCPUs (AMD EPYC, Intel Xeon).", "r²SCAN+rVV10 elastic constants in VASP, 6 runs (96 to 102 atoms): 849 to 1,415 s each on 16 vCPUs (AMD EPYC).", "HSE06 levels in VASP, 4 runs (96 to 102 atoms): 240 to 498 s each on 16 vCPUs (AMD EPYC).", "r²SCAN optical spectrum in VASP, 4 runs (96 to 102 atoms): 591 to 888 s each on 16 vCPUs (AMD EPYC)."]}